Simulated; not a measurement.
{"formula": "CsEuI3", "space_group": "P4/mbm", "property": "magnetic ordering temperature, exchange couplings and magnons", "method": {"name": "r²SCAN+U (U = 5.4 eV on Eu) linear response, with a classical Monte Carlo", "program": "The DFT code and UppASD 6.0.2", "known_error": "It gave 0.5 to 2.9 times the measured one, and came within a quarter for none."}, "notes": ["These values belong to the calculated collinear order, which may well not be the real one, and another order would have others.", "The spins are turned slightly, with all the electrons free to relax, and the energy is mapped on E = −Σ J e·e over pairs of unit vectors, so a positive J favours parallel spins.", "The model leaves out anisotropy, which can hold a collinear order against a small gain.", "The Curie–Weiss temperature is much rougher than an ordering temperature, and can have the wrong sign where couplings compete.", "A coupling's neighbours are the number of such pairs that an atom of its first site has, on average.", "With the same couplings, quantum spins S would have mean-field and Curie–Weiss temperatures (S + 1)/S times as large as these classical ones.", "The model leaves out the spins' dipolar energy, which matters where they order at a few kelvin.", "With a U the couplings and magnons may still be too strong. Classical spins order too low, which can hide that in the temperature.", "The values leave out spin–orbit coupling.", "The remaining notes are on the crystal's structure and ground state.", "r²SCAN can make the volume of a compound of divalent Eu 5% too small.", "r²SCAN puts europium's filled 4f states too high, so the real gap may be much wider than r²SCAN's.", "With spin–orbit coupling a gap in r²SCAN+rVV10 is usually too narrow, so it needn't be nearer the real one than the gap without.", "r²SCAN+rVV10 can choose the wrong magnetic order, or give one to a crystal that really has none."], "caution": "Some of these results are doubtful; see the notes after them.", "values": {"neel_temperature_K": null, "mean_field_temperature_K": null, "curie_weiss_temperature_K": -11, "model_keeps_the_order": false, "magnon_bandwidth_meV": null, "mean_spins_with_what_they_induce_μB": {"Eu": 7.0}, "chief_couplings": [{"pair": "Eu–Eu", "distance_Å": 6.12, "neighbours": 4, "spins": "parallel", "J_meV": -0.39}, {"pair": "Eu–Eu", "distance_Å": 6.44, "neighbours": 2, "spins": "opposed", "J_meV": -0.67}]}, "structure": {"cell": {"a": 8.648, "c": 6.436}, "sites": [["Cs", "2c", 0, 0.5, 0.5], ["Eu", "2a", 0, 0, 0], ["I", "2b", 0, 0, 0.5], ["I", "4g", 0.1791, 0.6791, 0]], "relaxed_in": "r²SCAN+rVV10", "starting_structure": "a calculated one, made by putting other elements into a structure from the Materials Project or the Crystallography Open Database and relaxing it with the learned potential PET-OMat"}, "ground_state": {"method": "r²SCAN+rVV10", "program": "dft", "energy_above_hull_meV_per_atom": 23, "magnetic_order": "antiferromagnetic", "kind_of_order_is_decided_in_this_method": false}, "notes_on_the_results": {"notes": ["Europium's couplings are weak, so they can be sensitive to the PAW data, to the U, and to the orbitals on which that acts, which here are orthogonalised pseudo-atomic ones.", "In this calculation it is an insulator.", "All of one atom's couplings add up to: Eu −0.22 meV. In such a sum each counts as positive where it favours this order. The model fades them out between 7 and 14 Å, and each sum is of the faded ones, though the chief couplings are given whole. In the model, parallel spins lie 1.3 meV per spin above this order, with the structure held.", "Cooled in UppASD, the model ends in another collinear order, 1.6 meV per spin below this order. In that state the Eu–Eu pairs at 6.12 Å that are parallel in this order have a mean cosine of −1.00, and the Eu–Eu pairs at 8.88 Å that are opposed in this order have a mean cosine of +1.00.", "In a classical Monte Carlo (UppASD) the cooled state orders at 7.8 K, against 11 K in mean field. Since that state isn't the collinear order that was calculated, neither of its temperatures is given as a value. Couplings from small turns may not hold so far from the calculated order, so they suggest only that turning some spins would lower it.", "The response is on a k-mesh of 32 points, with a smearing of 0.05 eV.", "The remaining notes are on the crystal's structure and ground state.", "The crystal lies 23 meV per atom above another structure of this formula, one built by analogy with a form of CsSrI₃, in space group Cmcm.", "The magnetic order is undecided, since the lowest states are too close to rank with confidence.", "The gap depends on the order: in r²SCAN+rVV10 and on the same k-points, another state, with a net moment of 7.0 μB per formula unit, has a gap that is 0.20 eV narrower.", "The ground state's band edges weren't searched for again with spin–orbit coupling, so its gap with that may be too wide."]}, "run_times": {"this_property": ["r²SCAN+U single point (20 atoms, 36 k-points, spin-polarised, light settings): 17 s on 16 vCPUs (Intel Xeon).", "r²SCAN+U single point with exchange couplings (20 atoms, 32 k-points, spin-polarised): 7.9 min on 16 vCPUs (Intel Xeon).", "UppASD, classical Heisenberg Monte Carlo temperature scan with the model's ground state (4 spins and 96 couplings per cell, supercells of some thousands of spins): 1.8 min on 2 vCPUs (AMD EPYC).", "Together these used 2.2 vCPU-hours."]}}